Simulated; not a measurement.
{"formula": "TaMo5", "space_group": "P4/mmm", "property": "plasma frequency and Fermi velocity", "method": {"name": "r²SCAN", "program": "The DFT code and BoltzTraP2 26.3.1", "known_error": "In our tests on 28 metals, its plasma frequencies missed the measured ones by 13% in the median and were mostly too high, most of all in the magnets Fe and FeSn, at 1.7 and 2.6 times the measured."}, "notes": ["BoltzTraP2 interpolated the bands from 3388 irreducible k-points. The sums over the Fermi surface are at 300 K, without spin–orbit coupling. The plasma frequency is Drude's, unscreened. All electrons are taken to have one mean free path λ, which isn't calculated. Correlations that make electrons heavier are left out."], "structure": {"cell": {"a": 3.171, "c": 9.537}, "sites": [["Ta", "1a", 0, 0, 0], ["Mo", "1d", 0.5, 0.5, 0.5], ["Mo", "2g", 0, 0, 0.3348], ["Mo", "2h", 0.5, 0.5, 0.1722]], "relaxed_in": "r²SCAN", "starting_structure": "a calculated one from the Alexandria database"}, "values": {"plasma_frequency_eV": 7.15, "rms_fermi_velocity_1e5_m_per_s": 8.05, "resistivity_times_mean_free_path_1e-16_ohm_m2": 8.17, "lowest_plasma_frequency_eV": 6.92, "highest_plasma_frequency_eV": 7.26, "resistivity_times_mean_free_path_along_best_axis_1e-16_ohm_m2": 8.16, "resistivity_times_mean_free_path_along_worst_axis_1e-16_ohm_m2": 8.17}, "ground_state": {"method": "r²SCAN", "program": "dft", "energy_above_hull_meV_per_atom": 4, "magnetic_order": "none"}, "notes_on_the_results": {"notes": ["The plasma frequency is 7.26 eV in the ab plane and 6.92 along c, with a root mean square of 7.15. On their own k-mesh, these sums have 0.48 states per eV and atom at the Fermi level.", "The resistivity times λ is 8.17 × 10⁻¹⁶ Ω m² in the ab plane and 8.16 along c, with a harmonic mean of 8.17."]}, "run_times": {"this_property": ["r²SCAN single point with band energies, 6 runs (6 atoms, 432 k-points): from 11 s (bands at 216 k-points) to 41 s (bands at 320 k-points) on 4 vCPUs (Intel Xeon), summing to 2.3 min.", "r²SCAN single point with band energies, 4 runs (6 atoms, 432 k-points): from 9 s (bands at 510 k-points) to 18 s (bands at 1,694 k-points) on 16 vCPUs (Intel Xeon), summing to 59 s.", "BoltzTraP2, band interpolation and Boltzmann transport, 4 runs (6 atoms): from 9 s (6 bands, 84 irreducible k-points) to 18 s (8 bands, 1,280 irreducible k-points) on 4 vCPUs (AMD EPYC), summing to 49 s.", "BoltzTraP2, band interpolation and Boltzmann transport (6 atoms, 7 bands, 3,388 irreducible k-points): 1.7 min on 32 vCPUs (AMD EPYC).", "Together these used 83 vCPU-minutes."]}}